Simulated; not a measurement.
{"material": "amorphous Si₃N₄", "defect": "Ba in place of Si", "method": "These results are calculated by density functional theory, in the hybrid HSE06 unless a key names another functional. The film is modelled by 6 periodic cells, with no surface, which were chosen from 32 for a low energy, a wide gap and few dangling bonds. First learned NEP potentials quenched them from the melt at about 20 K/ps and a chosen density, with springs against gas molecules, and the learned PET-MAD-S 1.6 annealed those. r²SCAN then aged each by keeping whichever of over 100 local disturbances lowered it, and r²SCAN+rVV10 relaxed it to zero stress. Plain r²SCAN then relaxed its atoms once more. Each site is a random Si atom of a cell. The film only relaxes about the defect, and isn't melted or annealed with it, so an impurity that was there during growth may be bonded otherwise. Our plane-wave PAW DFT code relaxed each charge at fixed volume and spin, first in r²SCAN (500 eV) from distorted starts and from the neighbouring charges' structures, and then in HSE06 (450 eV) from the best of those, at Γ. Spin–orbit coupling and zero-point motion are left out. Charged cells have Kumagai and Oba's correction, and vertical levels that of Gake et al., both in our own code, with the film's dielectric constants from perturbation theory in r²SCAN, at Γ in one to three of its cells. A carrier that is trapped away from the defect gets a point charge of its own, even in a neutral cell. Where such a neutral has one pair and no spin, the defect's point charge is shifted by the dipole of the ions' moves. With a distant carrier the correction is rough, and can be off by more than the error stated below.", "known_error": "In our tests, mostly on vacancies, H and main-group guests in oxides and nitrides, a site's thermodynamic level in HSE06 moved by 0.05 eV in VASP at the same structures (root mean square), by 0.2 in a cell four times as large, and by 0.2 with 60% more starts, which moved a mean of six sites by 0.1. Most hardly moved, and a few by 1 eV or more. Those starts moved HSE06's vertical levels by 0.4 eV, and formation energies in both HSE06 and r²SCAN by 0.2, apart from two sites in Si₃N₄. Where we compared them, HSE06's gaps of such cells lay from about 1.5 eV under measured ones (SiO₂ and AlN) to about 1 over (Nb₂O₅), so whether a level near an edge is in a real film's gap isn't settled.", "check_against_measurements": "We found no measured level of an identified defect in an amorphous nitride. In HSE06, eleven vertical levels in amorphous oxides were 0.9 eV from measured absorption, photoemission and detrapping energies (root mean square), which misses our bar of 0.6, though an absorption also has the attraction that these leave out. The error in a change was 1.2 eV, against 2.1 for predicting none. HSE06's thermodynamic levels in two silicate glasses failed against redox potentials in melts: under 80% of pairs were in order, and changes were worse than predicting none. A melt compensates each charge and these cells don't, and the errors follow the defect's charge, by about 1 eV for each unit.", "definitions": "A level is the Fermi level at which two relaxed charges are equal in energy, whatever barrier lies between them. A vertical level keeps the atoms of its first charge, and has no attraction between electron and hole. Each method's edges are its own highest filled and lowest empty levels of the same cell with nothing added. They can be tail states, and they and the film's own traps can lie on the miscoordinated atoms that a fast quench leaves. U is the level at which a charge gains an electron less that at which it loses one. It is given only at sites where every carrier is on or beside the defect, and the spin on the Ba changes in both steps with no bond between anions made or broken, so its mean needn't be the difference of the mean levels. A carrier counts as spread if under about half of it lies in a sphere of 15 atoms' volume. So small a cell can't hold a shallow, hydrogen-like state. A state with no unpaired electron is spin-restricted. Some vertical levels' final states were also tried with two unpaired electrons, of parallel or opposed spins, and the lowest that is on or beside the defect counts. Each method has its own state of each charge, which is the lowest that it found before any correction, except that one with a spread carrier has to be 0.7 eV lower to count, and one with a carrier trapped elsewhere 0.5 eV. Charges that weren't tried can be lower, as the film itself can trap further carriers. A bond is any contact within 0.45 Å of the covalent radii's sum that no third atom bridges at over 80°. But two cations, or two anions, that have two N or O neighbours in common count as bonded only if they share a filled orbital near the gap. Formation energies have the Fermi level at the method's own valence edge, and exchange atoms with bcc Ba and Si. They leave out what the glass itself gained, where undoing the defect shows a gain. If the Ba held all the change, its formal valence would be the charge plus 4. An atom's spin or share is that in its Voronoi cell. Where a state lists contacts between the film's cations, two that have an N or O neighbour in common appear only if they share a filled orbital near the gap. A real bond can be missing from that list.", "charges_tried": ["0", "−1", "−2"], "site": "2 of 6", "place_angstrom": [5.98, 5.63, 1.19], "bonds_of_the_Si_that_was_there_in_r2scan": "N at 1.72, N at 1.73, N at 1.75, N at 1.76 Å", "the_host_cells_atoms_by_number_of_bonds_in_r2scan": {"N": {"2": 1, "3": 60, "4": 3}, "Si": {"4": 46, "5": 2}}, "structure_before_relaxing_made_from_the_r2scan_host": {"lattice_angstrom": [[10.619, -0.158, -0.106], [-0.158, 10.69, -0.141], [-0.106, -0.141, 10.479]], "positions_angstrom": {"N1": [0.55, 4.46, 7.62], "N2": [4.6, 6.64, 1.6], "N3": [0.06, 0.04, 9.48], "N4": [8.17, 7.61, 5.54], "N5": [5.01, 1.41, 7.91], "N6": [9.99, 6.92, 7.73], "N7": [3.79, 0.19, 2.84], "N8": [1.54, 6.43, 2.78], "N9": [5.34, 2.45, 2.53], "N10": [9.63, 4.79, 9.61], "N11": [8.57, 9.39, 0.23], "N12": [2.85, 2.61, 3.83], "N13": [8.96, 4.4, 1.33], "N14": [6.06, 8.9, 1.23], "N15": [9.39, 5.34, 3.94], "N16": [0.97, 1.73, 7.36], "N17": [8.9, 1.53, 7.37], "N18": [7.3, 2.91, 9.3], "N19": [1.65, 4.62, 5.12], "N20": [2.07, 8.1, 8.61], "N21": [0.48, 9.07, 1.73], "N22": [0.34, 3.34, 2.8], "N23": [2.88, 5.61, 7.9], "N24": [4.03, 3.67, 6.18], "N25": [1.42, 6.94, 6.08], "N26": [4.28, 9.87, 5.14], "N27": [3.47, 9.45, 0.34], "N28": [5.15, 1.53, 4.97], "N29": [1.36, 10.52, 4.1], "N30": [-0.05, 8.21, 4.43], "N31": [8.09, 2.64, 3.16], "N32": [10.11, 2.69, 4.92], "N33": [9.4, 1.93, 0.3], "N34": [3.03, 3.09, 8.62], "N35": [6.72, 2.96, 6.47], "N36": [8.3, 8.12, 2.8], "N37": [1.63, 1.11, 1.49], "N38": [6.93, 7.29, 7.66], "N39": [3.98, 5.3, 3.74], "N40": [2.85, 8.22, 4.15], "N41": [4.43, 7.19, 9.51], "N42": [4.89, 9.41, 8.45], "N43": [5.58, 4.73, 8.1], "N44": [5.77, 7.71, 4.06], "N45": [2.2, 6.57, 0.4], "N46": [4.1, 1.62, 0.25], "N47": [9.72, 0.06, 5.54], "N48": [6.36, 5.55, 5.37], "N49": [7.35, 0.08, 9.34], "N50": [6.81, -0.2, 6.52], "N51": [6.74, 5.3, 2.7], "N52": [0.83, 9.57, 6.78], "N53": [9.88, 0.44, 2.74], "N54": [7.0, 0.95, 1.13], "N55": [2.98, 3.95, 1.55], "N56": [4.83, 7.48, 6.45], "N57": [7.17, 5.92, -0.07], "N58": [9.87, 6.99, 0.83], "N59": [8.34, 4.55, 7.32], "N60": [5.41, 4.22, 0.36], "N61": [8.78, 9.35, 7.65], "N62": [2.68, 0.18, 8.81], "N63": [6.59, 10.54, 3.47], "N64": [0.72, 2.88, 10.04], "Si65": [0.19, 9.79, 5.16], "Si66": [4.62, 8.1, 0.63], "Si67": [0.58, 10.62, 2.52], "Si68": [3.36, 0.32, 1.18], "Si69": [1.91, 2.86, 2.38], "Si70": [5.16, 2.37, 6.41], "Si71": [6.01, 0.01, 8.06], "Si72": [3.22, 4.07, 4.69], "Si73": [8.54, 7.73, 7.23], "Si74": [5.89, 0.03, 5.09], "Si75": [6.84, 1.52, 2.72], "Si76": [4.31, 8.19, 5.04], "Si77": [7.69, 1.59, 10.31], "Si78": [8.51, -0.06, 6.72], "Si79": [5.6, 5.83, 3.87], "Si80": [3.21, 9.35, 9.07], "Si81": [0.13, 4.29, 4.31], "Si82": [1.45, 7.29, 4.33], "Si83": [6.7, 8.83, 2.92], "Si84": [3.69, 1.57, 9.02], "Si85": [9.71, 1.98, 3.33], "Si86": [8.93, 9.93, 9.21], "Si87": [9.95, 3.58, 0.15], "Si88": [8.23, 4.39, 2.87], "Si89": [1.65, 5.39, 6.66], "Si90": [4.47, 3.08, 1.15], "Si91": [3.94, 4.32, 7.79], "Si92": [1.3, 3.11, 8.44], "Si93": [10.22, 1.64, 6.21], "Si94": [6.99, 10.07, 0.37], "Si95": [4.25, 1.71, 3.57], "Si96": [9.39, 8.5, 1.46], "Si97": [3.05, 5.73, 2.02], "Si98": [9.09, 7.19, 4.14], "Si99": [6.51, 7.19, 5.89], "Si100": [0.37, 1.46, 0.15], "Si101": [1.14, 0.17, 8.07], "Si102": [8.85, 5.76, 0.32], "Si103": [7.93, 2.86, 7.65], "Si104": [2.77, 6.66, 9.3], "Si105": [0.94, 7.31, 1.36], "Si106": [5.31, 7.75, 8.09], "Si107": [6.71, 4.64, 6.7], "Si108": [2.96, 9.94, 4.0], "Si109": [6.38, 4.36, 9.57], "Si110": [0.9, 7.96, 7.35], "Si111": [9.78, 5.19, 8.0], "Ba112": [5.98, 5.63, 1.19]}}, "gap_in_hse06_ev": 4.48, "gap_in_r2scan_ev": 3.59, "levels": [{"charges": "0/−1", "above_valence_edge_in_hse06_ev": 2.14, "below_conduction_edge_in_hse06_ev": 2.34, "above_valence_edge_in_r2scan_ev": 1.19, "notes_on_hse06": ["Here the spin changes on the atoms beside the Ba, and hardly on the Ba itself."]}, {"charges": "−1/−2", "above_valence_edge_in_hse06_ev": 1.69, "below_conduction_edge_in_hse06_ev": 2.79, "above_valence_edge_in_r2scan_ev": 1.21, "notes_on_hse06": ["Here the spin changes on the atoms beside the Ba, and hardly on the Ba itself."]}, {"charges": "0/−2", "above_valence_edge_in_hse06_ev": 1.92, "below_conduction_edge_in_hse06_ev": 2.56, "above_valence_edge_in_r2scan_ev": 1.2}], "vertical_levels": [{"from_charge": "−1", "to_charge": "0", "above_valence_edge_in_hse06_ev": 0.17, "below_conduction_edge_in_hse06_ev": 4.31}, {"from_charge": "−1", "to_charge": "−2", "above_valence_edge_in_hse06_ev": 2.54, "below_conduction_edge_in_hse06_ev": 1.94}, {"from_charge": "−2", "to_charge": "−1", "above_valence_edge_in_hse06_ev": 1.02, "below_conduction_edge_in_hse06_ev": 3.46}], "states_in_hse06": [{"charge": "0", "unpaired_electrons": 0, "carriers": "on or beside the defect", "lowest_of_the_charges_tried_at_fermi_levels": "below 1.92 eV", "formation_energy_in_r2scan_ev": 6.09, "bonds_of_the_added_Ba": "N at 2.35, N at 2.38, N at 2.51, N at 2.66, N at 2.73, N at 2.90, N at 3.11, N at 3.14 Å", "new_bonds_between_anions": ["N2–N45 at 1.50 Å"], "other_minima": [{"uncorrected_energy_over_this_in_hse06_ev": 1.14, "unpaired_electrons": 2, "carriers": "some trapped elsewhere in the film"}, {"uncorrected_energy_over_this_in_hse06_ev": 1.94, "unpaired_electrons": 0}], "unpaired_electrons_tried_in_either_method": [0, 2], "starts": {"HSE06": 3, "r²SCAN": 26}, "largest_force_ev_per_angstrom": 0.033, "relaxed_positions_of_atoms_that_moved_over_0.15_angstrom": {"N2": [3.5, 6.98, 1.33], "N10": [9.97, 4.75, 9.66], "N14": [5.87, 9.01, 1.27], "N27": [3.29, 9.64, 0.23], "N45": [2.32, 6.9, 0.4], "N48": [6.28, 5.62, 5.59], "N51": [6.84, 5.05, 3.07], "N57": [7.55, 5.84, -0.6], "Si66": [4.34, 8.37, 0.61], "Si79": [5.72, 5.68, 4.04], "Si80": [3.15, 9.48, 8.97], "Si97": [3.0, 5.64, 2.37], "Si102": [9.0, 5.7, 0.19], "Si104": [2.83, 6.77, 9.19], "Ba112": [6.15, 6.37, 1.21]}}, {"charge": "−1", "unpaired_electrons": 1, "carriers": "on or beside the defect", "formation_energy_in_r2scan_ev": 7.28, "correction_included_in_hse06_ev": -0.01, "bonds_of_the_added_Ba": "N at 2.34, N at 2.46, N at 2.49, N at 2.51, N at 2.75, N at 2.84, N at 3.02 Å", "atoms_with_most_spin": [{"atom": "N57", "spin": 0.68, "from_the_added_atom_angstrom": 2.3, "bonds": "Si at 1.71, Si at 1.78, Ba at 2.34 Å"}], "other_minima": [{"uncorrected_energy_over_this_in_hse06_ev": 0.12, "unpaired_electrons": 1, "carriers": "some trapped elsewhere in the film"}], "unpaired_electrons_tried_in_either_method": [1], "starts": {"HSE06": 4, "r²SCAN": 12}, "largest_force_ev_per_angstrom": 0.008, "relaxed_positions_of_atoms_that_moved_over_0.15_angstrom": {"N2": [4.09, 6.95, 1.84], "N10": [9.98, 4.72, 9.64], "N14": [6.06, 9.17, 1.43], "N20": [2.13, 8.2, 8.32], "N23": [2.83, 5.61, 7.75], "N25": [1.24, 6.88, 6.0], "N27": [3.26, 9.53, 0.26], "N41": [4.27, 7.18, 9.48], "N45": [2.06, 6.99, 0.12], "N48": [6.31, 5.59, 5.51], "N51": [6.84, 5.25, 2.89], "N57": [7.65, 5.73, -0.74], "N63": [6.66, 10.67, 3.6], "Si66": [3.58, 7.84, 0.56], "Si79": [5.71, 5.76, 3.95], "Si83": [6.7, 8.99, 2.99], "Si87": [10.09, 3.5, 0.23], "Si94": [7.0, 10.14, 0.5], "Si97": [3.14, 5.67, 2.39], "Si102": [9.07, 5.66, 0.22], "Si104": [2.67, 6.73, 9.01], "Ba112": [6.37, 6.73, 0.94]}}, {"charge": "−2", "unpaired_electrons": 0, "lowest_of_the_charges_tried_at_fermi_levels": "above 1.92 eV", "formation_energy_in_r2scan_ev": 8.49, "correction_included_in_hse06_ev": 0.4, "bonds_of_the_added_Ba": "N at 2.40, N at 2.48, N at 2.49, N at 2.53, N at 2.79, N at 2.93, N at 2.96 Å", "unpaired_electrons_tried_in_either_method": [0], "starts": {"HSE06": 1, "r²SCAN": 8}, "largest_force_ev_per_angstrom": 0.024, "relaxed_positions_of_atoms_that_moved_over_0.15_angstrom": {"N2": [4.03, 6.97, 1.86], "N10": [10.03, 4.74, 9.66], "N14": [6.07, 9.23, 1.44], "N20": [2.13, 8.2, 8.32], "N23": [2.83, 5.61, 7.75], "N25": [1.23, 6.88, 6.0], "N27": [3.24, 9.53, 0.26], "N39": [4.03, 5.27, 3.88], "N41": [4.26, 7.19, 9.49], "N45": [2.04, 6.99, 0.1], "N48": [6.3, 5.6, 5.54], "N51": [6.83, 5.2, 2.94], "N54": [7.08, 1.09, 1.15], "N57": [7.62, 5.8, -0.75], "N63": [6.66, 10.69, 3.61], "N64": [0.83, 2.78, 10.02], "Si66": [3.55, 7.83, 0.56], "Si79": [5.7, 5.73, 3.98], "Si83": [6.7, 9.02, 2.99], "Si87": [10.11, 3.53, 0.23], "Si94": [7.01, 10.17, 0.5], "Si97": [3.12, 5.68, 2.4], "Si102": [8.99, 5.67, 0.14], "Si104": [2.66, 6.73, 9.0], "Ba112": [6.37, 6.74, 1.06]}}]}